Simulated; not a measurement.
{"material": "amorphous SiO₂/largely crystalline HfO₂ with an oxide layer of 50% Li and 50% Ta", "family": "dipole layers between amorphous silica and largely crystalline hafnia", "design": {"dopant": "Li", "codopant": "Ta", "share": 50}, "added_cations_1e14_per_cm2": {"Li": 3.63, "Ta": 3.63}, "method": "Learned potentials made this structure. NEP89 quenched the two films, and PET-MAD relaxed them, and then, with every mass set to 25 u, melted the middle of the stack at 5000 K, held it at 3200 K for 4.5 ps, cooled it to 1400 K in 9 ps and then to 100 K, and relaxed it. r²SCAN at 500 eV (PAW, Γ point, dipole correction) then relaxed it for up to 12 steps, towards 0.12 eV/Å. Atoms tagged 0 stayed where the potentials put them, and those tagged 2 moved as one body. The undoped stacks' and crystalline oxides' values were calculated beforehand in the DFT code, with the same PAW files. A threshold shift is the vacuum step of a blank, which is the same stack with a layer of HfO₂, less this stack's.", "check_against_measurements": "This method missed its check: for six elements, differences between mean shifts were 0.32 V off, where 0.25 was allowed and predicting no change gives 0.44. That supports a large change's direction, and not its size. The other quantities are unchecked. No measured shift was compared for Li.", "limits": "There is no silicon channel, gate metal or fixed charge, and the layer was put at the interface by hand. The potentials have no explicit long-range electrostatics. PET-MAD's energies favour large dipoles more than r²SCAN's do, so it probably exaggerates differences between layers. The slab's free faces can set its gap. The melt's height is fixed by an assumed volume for each oxide, which the added thickness mostly repeats.", "note": "This is one small glass. Its step scatters from glass to glass by 0.6 to 1.2 V, depending on the layer, so only the mean of many is a prediction. A state's shares are as the DFT code divides it among the atoms, and another division would give other shares.", "zero_of_the_shifts": "The blank only adds HfO₂ to HfO₂, which should shift nothing, yet its vacuum step lies 0.26 ± 0.05 V from that of the stack with no layer, for an unknown cause. So the zero of these shifts is unsure by about that much, and those from the blank were mostly more negative than the measured ones.", "threshold_shift_of_all_cells_V": {"mean": -0.584, "standard_error": 0.069, "cells": 128, "mean_from_the_stack_with_no_layer": -0.319}, "r2SCAN": {"vacuum_step_hafnia_less_silica_eV": -1.25, "slab_gap_eV": 4.038, "highest_filled_state_shares": {"O": 0.95, "Si": 0.0, "Hf": 0.05, "Ta": 0.0, "Li": 0.0}, "lowest_empty_state_shares": {"O": 0.34, "Si": 0.01, "Hf": 0.08, "Ta": 0.57, "Li": 0.01}, "threshold_shift_V": -0.377, "largest_force_left_eV_per_angstrom": 0.107, "dopants": {"Li": {"effective_coordination_number": 3.11, "oxygen_bond_angstrom": 1.964, "share_of_its_oxygens_on_Si": 0.33, "share_of_its_oxygens_on_Hf": 0.67}, "Ta": {"effective_coordination_number": 5.11, "oxygen_bond_angstrom": 1.944, "share_of_its_oxygens_on_Si": 0.37, "share_of_its_oxygens_on_Hf": 0.63}}, "Si_O_Si_bridges": 42, "oxygens_on_one_Si": 12, "O_O_bonds": 0}, "structure_from_the_learned_potentials": {"cell_angstrom": [10.5, 10.5, 29.0], "elements": "O O O Si O Si Si Si O O O O O O Si O Si Si O O O O O O Si O Si O O Si Si Si O Si O O O Si Si O O O O O O O O Si O O O Si O Si O O O O O O Si O Si O Si O Si O Si O Si O O O O O O O Hf O O O O O O Hf Hf Hf O Hf O Hf O O Hf O O O O O O O O O O Hf O O Hf O O O O Hf O Hf Hf O O O O Hf O Hf O O Hf O O O Hf Hf O O Hf Hf Hf Hf O Hf Hf O O Hf O O O Ta O Ta O O O O Ta Ta Li O O O Li Li Li O", "tags": "10100011111111100111100011000101010111110011101110101110000000100111000011211211212212221111122212121121122211221111222221211221111121222221222111111111111111111111", "positions_angstrom": [[4.512, 6.82, 13.707], [4.009, 0.845, 5.931], [2.44, 9.847, 11.03], [4.506, 9.771, 6.046], [3.148, 3.468, 6.398], [2.521, 4.906, 6.995], [3.565, 5.002, 9.954], [9.109, 2.961, 9.395], [2.864, 0.371, 16.366], [8.817, 4.684, 12.095], [7.518, 9.995, 12.239], [0.368, 9.432, 12.622], [2.058, 4.846, 10.543], [0.318, 7.942, 15.828], [5.736, 3.389, 13.655], [4.399, 2.02, 8.291], [7.486, 9.611, 6.237], [3.936, 2.188, 9.916], [6.476, 2.01, 14.105], [4.466, 1.027, 10.94], [6.63, 7.731, 11.411], [7.993, 0.663, 6.096], [10.472, 0.589, 6.48], [8.596, 8.468, 5.823], [7.333, 9.192, 10.917], [6.959, 5.452, 10.28], [9.773, 7.464, 6.379], [3.448, 8.718, 5.335], [9.188, 4.302, 8.508], [3.591, 0.063, 11.936], [3.411, 1.947, 6.993], [7.483, 4.3, 11.278], [0.634, 7.739, 5.489], [1.311, 3.454, 10.944], [2.069, 1.305, 7.652], [4.379, 9.276, 12.681], [2.293, 7.643, 12.407], [3.5, 8.067, 13.395], [10.008, 4.517, 13.19], [7.849, 2.984, 10.404], [2.666, 6.396, 6.287], [0.243, 10.16, 8.876], [8.676, 8.858, 10.031], [2.367, 2.301, 10.445], [0.794, 3.786, 12.47], [9.349, 5.873, 6.306], [6.141, 9.786, 9.961], [1.399, 8.732, 11.592], [0.613, 8.037, 10.378], [8.902, 1.745, 8.374], [4.48, 3.68, 10.22], [9.834, 4.478, 7.02], [4.4, 6.164, 10.723], [10.093, 10.136, 13.844], [10.486, 2.926, 10.203], [1.863, 9.152, 7.175], [10.144, 7.732, 7.956], [6.03, 9.548, 5.464], [9.42, 3.087, 6.214], [0.948, 4.583, 7.169], [9.185, 1.55, 6.774], [3.348, 5.159, 8.352], [5.913, 6.676, 10.392], [7.209, 9.273, 7.8], [2.166, 7.961, 6.06], [6.285, 3.979, 12.284], [10.107, 8.702, 9.282], [9.595, 3.728, 14.525], [1.078, 0.036, 7.536], [4.611, 9.432, 7.644], [5.838, 8.989, 8.598], [5.655, 7.423, 8.987], [5.336, 9.588, 18.185], [8.968, 9.048, 14.343], [1.729, 4.313, 23.613], [10.384, 2.712, 17.437], [8.326, 3.907, 19.542], [4.168, 0.804, 23.663], [10.209, 2.068, 15.439], [5.741, 4.299, 20.02], [1.764, 2.566, 21.656], [4.143, 3.319, 13.676], [1.728, 0.813, 23.609], [6.981, 7.807, 23.614], [0.438, 0.877, 20.023], [5.606, 4.307, 22.14], [0.357, 4.309, 22.137], [8.274, 6.056, 23.238], [0.597, 4.21, 19.992], [6.748, 2.504, 19.399], [8.708, 6.694, 16.544], [1.507, 5.945, 19.458], [5.373, 7.738, 16.237], [4.171, 4.306, 23.664], [5.605, 0.805, 22.141], [9.418, 0.809, 23.665], [3.078, 0.394, 19.343], [1.766, 9.557, 21.655], [6.08, 6.129, 18.106], [9.421, 4.308, 23.663], [0.603, 0.022, 15.126], [0.516, 9.566, 17.774], [9.737, 2.56, 21.848], [4.696, 2.044, 16.06], [0.714, 6.044, 17.724], [8.272, 9.556, 23.239], [9.742, 9.561, 21.85], [4.489, 2.556, 21.85], [6.982, 9.793, 19.435], [3.472, 5.995, 18.952], [7.016, 6.058, 21.654], [9.74, 6.058, 21.844], [0.796, 7.833, 19.894], [4.676, 4.553, 18.107], [5.968, 7.893, 19.958], [9.899, 2.565, 19.307], [8.271, 2.558, 23.24], [4.49, 9.555, 21.847], [7.017, 9.552, 21.656], [6.98, 4.31, 23.61], [1.73, 7.806, 23.607], [3.13, 1.967, 14.77], [1.767, 6.054, 21.651], [9.835, 7.733, 17.901], [4.04, 2.737, 18.605], [4.491, 6.055, 21.847], [0.355, 0.811, 22.14], [5.703, 0.881, 20.08], [6.548, 3.696, 17.546], [4.294, 5.262, 16.269], [1.523, 9.786, 19.501], [4.295, 0.847, 17.826], [9.422, 7.806, 23.66], [8.31, 1.238, 19.481], [0.358, 7.807, 22.135], [5.609, 7.805, 22.14], [3.022, 6.055, 23.236], [3.02, 2.557, 23.239], [4.17, 7.805, 23.664], [7.37, 5.758, 19.607], [3.022, 9.554, 23.238], [7.014, 2.556, 21.657], [6.978, 0.806, 23.61], [4.748, 7.703, 18.192], [8.347, 9.021, 18.331], [9.534, 1.116, 13.63], [2.917, 0.836, 13.171], [6.658, 2.413, 16.122], [1.572, 2.913, 15.368], [9.136, 7.212, 14.841], [6.303, 4.311, 14.929], [2.853, 8.538, 14.8], [10.18, 6.073, 13.726], [8.327, 1.693, 16.077], [1.783, 9.193, 16.248], [5.532, 6.249, 15.18], [3.1, 2.167, 20.219], [7.272, 6.88, 14.353], [9.016, 6.637, 19.333], [2.83, 8.485, 17.751], [7.759, 1.098, 13.007], [6.69, 8.602, 13.269], [0.764, 4.419, 16.685], [6.37, 1.241, 17.674]]}, "structure_after_r2SCAN": {"cell_angstrom": [10.5, 10.5, 29.0], "elements": "O O O Si O Si Si Si O O O O O O Si O Si Si O O O O O O Si O Si O O Si Si Si O Si O O O Si Si O O O O O O O O Si O O O Si O Si O O O O O O Si O Si O Si O Si O Si O Si O O O O O O O Hf O O O O O O Hf Hf Hf O Hf O Hf O O Hf O O O O O O O O O O Hf O O Hf O O O O Hf O Hf Hf O O O O Hf O Hf O O Hf O O O Hf Hf O O Hf Hf Hf Hf O Hf Hf O O Hf O O O Ta O Ta O O O O Ta Ta Li O O O Li Li Li O", "tags": "10100011111111100111100011000101010111110011101110101110000000100111000011211211212212221111122212121121122211221111222221211221111121222221222111111111111111111111", "positions_angstrom": [[4.682, 6.798, 13.674], [4.009, 0.845, 5.931], [2.525, 9.831, 10.993], [4.506, 9.771, 6.046], [3.148, 3.468, 6.398], [2.521, 4.906, 6.995], [3.61, 4.99, 9.95], [9.15, 2.957, 9.389], [3.064, 0.347, 16.358], [8.934, 4.73, 12.076], [7.654, 9.996, 12.204], [0.526, 9.354, 12.642], [2.11, 4.817, 10.548], [0.519, 7.918, 15.816], [5.916, 3.391, 13.658], [4.399, 2.02, 8.291], [7.486, 9.611, 6.237], [3.989, 2.182, 9.912], [6.707, 2.026, 14.052], [4.543, 1.029, 10.923], [6.682, 7.713, 11.411], [7.993, 0.663, 6.096], [10.472, 0.589, 6.48], [8.596, 8.468, 5.823], [7.364, 9.164, 10.916], [7.039, 5.467, 10.248], [9.773, 7.464, 6.379], [3.448, 8.718, 5.335], [9.188, 4.302, 8.508], [3.676, 0.044, 11.902], [3.411, 1.947, 6.993], [7.585, 4.348, 11.272], [0.634, 7.739, 5.489], [1.368, 3.416, 10.917], [2.069, 1.305, 7.652], [4.473, 9.271, 12.62], [2.445, 7.596, 12.348], [3.66, 8.033, 13.332], [10.108, 4.459, 13.176], [7.927, 2.995, 10.444], [2.666, 6.396, 6.287], [0.243, 10.16, 8.876], [8.703, 8.815, 10.022], [2.425, 2.268, 10.433], [0.86, 3.695, 12.45], [9.349, 5.873, 6.306], [6.167, 9.767, 9.968], [1.521, 8.685, 11.559], [0.682, 8.028, 10.355], [8.902, 1.745, 8.374], [4.533, 3.673, 10.21], [9.834, 4.478, 7.02], [4.459, 6.14, 10.721], [10.26, 10.068, 13.857], [10.554, 2.914, 10.143], [1.863, 9.152, 7.175], [10.144, 7.732, 7.956], [6.03, 9.548, 5.464], [9.42, 3.087, 6.214], [0.948, 4.583, 7.169], [9.185, 1.55, 6.774], [3.348, 5.159, 8.352], [5.964, 6.672, 10.384], [7.209, 9.273, 7.8], [2.166, 7.961, 6.06], [6.395, 4.067, 12.299], [10.136, 8.69, 9.289], [9.672, 3.63, 14.479], [1.078, 0.036, 7.536], [4.611, 9.432, 7.644], [5.838, 8.989, 8.598], [5.655, 7.423, 8.987], [5.587, 9.564, 18.183], [9.119, 8.97, 14.335], [2.034, 4.306, 23.609], [10.592, 2.701, 17.42], [8.604, 3.922, 19.51], [4.473, 0.797, 23.659], [10.384, 2.019, 15.413], [6.016, 4.291, 20.002], [2.07, 2.56, 21.652], [4.325, 3.28, 13.703], [2.033, 0.806, 23.606], [7.286, 7.801, 23.61], [0.722, 0.882, 20.013], [5.911, 4.3, 22.136], [0.663, 4.303, 22.134], [8.579, 6.049, 23.234], [0.897, 4.198, 19.983], [7.042, 2.496, 19.384], [8.967, 6.608, 16.603], [1.803, 5.943, 19.462], [5.594, 7.747, 16.186], [4.476, 4.299, 23.66], [5.911, 0.798, 22.137], [9.724, 0.802, 23.662], [3.348, 0.365, 19.326], [2.072, 9.551, 21.652], [6.358, 6.124, 18.074], [9.727, 4.301, 23.659], [0.763, -0.031, 15.142], [0.779, 9.52, 17.785], [10.042, 2.554, 21.844], [4.949, 1.92, 15.996], [0.968, 6.036, 17.755], [8.577, 9.549, 23.235], [10.047, 9.554, 21.846], [4.794, 2.549, 21.846], [7.237, 9.78, 19.413], [3.756, 5.993, 18.948], [7.321, 6.052, 21.65], [10.045, 6.052, 21.84], [1.084, 7.822, 19.904], [4.953, 4.544, 18.09], [6.26, 7.867, 19.941], [10.175, 2.576, 19.302], [8.576, 2.551, 23.236], [4.796, 9.548, 21.844], [7.322, 9.546, 21.653], [7.286, 4.303, 23.606], [2.035, 7.8, 23.603], [3.31, 1.914, 14.754], [2.072, 6.048, 21.647], [10.074, 7.717, 17.933], [4.266, 2.733, 18.547], [4.796, 6.049, 21.843], [0.66, 0.805, 22.136], [5.981, 0.877, 20.07], [6.791, 3.67, 17.518], [4.524, 5.293, 16.279], [1.785, 9.787, 19.509], [4.556, 0.827, 17.808], [9.727, 7.799, 23.656], [8.594, 1.237, 19.461], [0.663, 7.8, 22.131], [5.914, 7.798, 22.136], [3.327, 6.048, 23.232], [3.326, 2.551, 23.235], [4.476, 7.798, 23.66], [7.625, 5.771, 19.598], [3.327, 9.548, 23.234], [7.319, 2.55, 21.654], [7.283, 0.8, 23.606], [5.013, 7.68, 18.148], [8.579, 9.023, 18.274], [9.703, 1.043, 13.614], [3.027, 0.825, 13.152], [6.876, 2.388, 16.083], [1.743, 2.863, 15.335], [9.399, 7.135, 14.906], [6.486, 4.286, 14.943], [3.021, 8.507, 14.749], [10.384, 5.971, 13.773], [8.527, 1.619, 16.078], [2.026, 9.174, 16.235], [5.741, 6.256, 15.134], [3.369, 2.156, 20.192], [7.514, 6.829, 14.405], [9.26, 6.693, 19.4], [3.096, 8.442, 17.691], [7.964, 1.127, 12.904], [7.348, 8.684, 13.486], [0.98, 4.376, 16.73], [6.603, 1.236, 17.68]]}, "run_times": ["melt and quench of 2 cells with the learned potential PET-MAD, 64 runs (164 atoms): 1,994 to 6,087 s each on 4 vCPUs (AMD EPYC, Intel Xeon).", "r²SCAN relaxation, 128 runs (164 atoms): 133 to 857 s each on 16 vCPUs (AMD EPYC, Intel Xeon).", "HSE06 single point, 4 runs (164 atoms): 592 to 781 s each on 16 vCPUs (AMD EPYC, Intel Xeon)."]}